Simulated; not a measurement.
{"conductor": "Ru (hcp)", "boundary": "(20-21)[1-210] symmetric tilt boundary", "disorientation_deg": 31, "guest": "H", "series": ["The resistance that guests add to the (20-21)[1-210] symmetric tilt boundary of Ru (hcp)", "The resistance that H adds to conductors' grain boundaries"], "method": "Landauer transmission at zero bias between two semi-infinite perfect crystals, from plane-wave PAW DFT in our DFT code, in r²SCAN, PBEsol and LAK (the meta-GGA of Lebeda, Aschebrock and Kümmel), all on one structure. The junction's potential comes from a slab of 87 atoms, with about 15 Å or more of each crystal, k-points that span 38 Å or more, a Gaussian smearing of 0.1 eV and no search for lower electronic states. Each crystal's potential comes from a bulk run of its own. The plane waves fade out smoothly around 510 eV in r²SCAN, 480 eV in PBEsol and 570 eV in LAK. The conductance per area, G, is averaged over the electrons' energies at 300 K, with the atoms at rest, and is summed over 1,237 inequivalent k-points in r²SCAN, which the program refined. With G₁ and G₂ the perfect crystals' ballistic conductances, the specific resistance is 1/G − (1/G₁ + 1/G₂)/2, a formula that takes the arriving electrons' directions to be randomised. 1 fΩ m² is 10⁻¹⁵ Ω m². Those sizes and methods are of the cell with 4.18 guests per nm². The clean boundary has the same cutoffs, in its own repeat.", "structure_found_by": "The clean boundary is flat, ordered and at 0 K. 1,447 trials on interatomic potentials, ranked by the learned potential PET-MAD, proposed its forms. r²SCAN relaxed the best in a periodic bicrystal, whose boundaries are about 13 Å apart, and this is the lowest that ended soundly, or the simplest that ties with it. It was then set between two perfect crystals at r²SCAN's lattice, which were held at the offset of that bicrystal's grains, and r²SCAN relaxed the 19 Å between them again, in a slab with about 7 Å or more of each. At 1.39 guests per nm², a learned potential proposed the guest's sites, r²SCAN relaxed 7 of them, and the lowest sound one was taken. Each denser cell starts from that site in a smaller repeat, with no new search, so it needn't be the lowest form at its coverage, and whether it would form wasn't calculated. Every cell was relaxed as a bicrystal with guests at one of its two boundaries, whose grains could part and slide, and then between perfect crystals as the clean one was. The guests are an ordered array, and not a random one. The dilute guest had no moment over 0.1 μB, so no cell has spin.", "tests": "On 15 ordered grain boundaries in 11 conductors, 25 Å of each crystal in the slab changed the resistance by at most 0.5%. Relaxing a region about 10 Å thicker around each of those boundaries changed its resistance by at most 2%. As a second code, SIESTA with TBtrans repeated 200 of our smaller ordered boundaries in PBEsol, on the same structures and by the same formula. Of those, 95 had a guest, and 183 were drawn at random. It gave no result on 2 more. Our DFT code's whole resistance differed from SIESTA's by a median 1.3%, and by at most 20%. In seven null tests, in which the guest was the host's own atom in a shaken supercell, the resistance came within 1.5% of the clean boundary's, and our margin for a real change is twice that. Without the refined run, what the guests add in the main method moved by a median 0.2% of the clean boundary's resistance, and by at most 3%, in 51 cells of 19 cases. A null test at copper's coherent twin was then 3.6% off, so without that run the margin is 7% at a boundary that reflects under a tenth.", "lab_check": "We found no usable measurement of what a known amount of an impurity adds to a boundary's resistance. On elemental metals' clean boundaries this method missed its lab check, as in earlier studies, since real polycrystals resisted up to several times as much.", "the_dilute_site": {"about": "In r²SCAN, PBEsol and RPBE, on r²SCAN's structures, scaled to each method's lattice, at a fixed length and at 0 K. A negative energy favours the boundary over the guest's lowest site in the bulk. In 20 tests, twice the area moved such an energy by about 0.04 eV on average (3 to 6% of the mean size), and by 0.2 eV at most. The lab check above isn't of these energies.", "sort": "an added atom", "distance_from_the_boundary's_plane_A": 0.0, "segregation_energy_eV": {"r²SCAN": -0.25, "PBEsol": -0.27, "RPBE": -0.23}}, "by_coverage": [{"guests_per_nm2": 1.39, "guests'_spacing_along_their_rows_and_between_those_A": [8.1, 8.9], "doubts": ["Some of these results are doubtful; see the notes after them."], "results": {"r²SCAN": {"specific_resistance_fOhm_m2": 0.475, "conductance_per_fOhm_m2": 0.8767, "perfect_crystal's_ballistic_conductance_per_fOhm_m2": 1.5, "percent_of_channels_reflected": 41.6, "program's_estimate_of_the_k_sum's_error_in_the_conductance_percent": 0.7}, "PBEsol": {"specific_resistance_fOhm_m2": 0.48, "conductance_per_fOhm_m2": 0.87, "perfect_crystal's_ballistic_conductance_per_fOhm_m2": 1.49, "percent_of_channels_reflected": 41.8, "program's_estimate_of_the_k_sum's_error_in_the_conductance_percent": 0.8}, "LAK": {"specific_resistance_fOhm_m2": 0.474, "conductance_per_fOhm_m2": 0.8779, "perfect_crystal's_ballistic_conductance_per_fOhm_m2": 1.5, "percent_of_channels_reflected": 41.7, "program's_estimate_of_the_k_sum's_error_in_the_conductance_percent": 0.7}}, "clean_boundary's_specific_resistance_fOhm_m2": {"r²SCAN": 0.466, "PBEsol": 0.472, "LAK": 0.466}, "added_resistance_fOhm_m2": {"r²SCAN": 0.008, "PBEsol": 0.008, "LAK": 0.008}, "added_as_percent_of_the_clean": {"r²SCAN": 2, "PBEsol": 2, "LAK": 2}, "agreement": "The change is within our margin of 3% in every method.", "in_r²SCAN": {"guest's_neighbours_within_1.25_times_its_shortest_bonds_A": {"Ru": [1.9, 1.91, 2.04, 2.05, 2.05, 2.05]}, "widening_over_the_clean_boundary_A": 0.02, "grains'_slide_from_the_start_A": 0.0, "largest_change_in_a_distance_under_3.5_A_from_the_start_A": 0.01, "guest's_Bader_charge_e": -0.21}, "notes_on_the_results": {"doubts": ["In r²SCAN and PBEsol and LAK this cell or the clean one lacks the second, refined self-consistent run, so their difference is less sure.", "In the transmission's longer slab r²SCAN leaves a force of 0.17 eV/Å on a relaxed atom."]}}, {"guests_per_nm2": 4.18, "guests'_spacing_along_their_rows_and_between_those_A": [2.7, 8.8], "doubts": ["Some of these results are doubtful; see the notes after them."], "results": {"r²SCAN": {"specific_resistance_fOhm_m2": 0.484, "conductance_per_fOhm_m2": 0.8701, "perfect_crystal's_ballistic_conductance_per_fOhm_m2": 1.5, "percent_of_channels_reflected": 42.1, "program's_estimate_of_the_k_sum's_error_in_the_conductance_percent": 0.7}, "PBEsol": {"specific_resistance_fOhm_m2": 0.489, "conductance_per_fOhm_m2": 0.8637, "perfect_crystal's_ballistic_conductance_per_fOhm_m2": 1.5, "percent_of_channels_reflected": 42.3, "program's_estimate_of_the_k_sum's_error_in_the_conductance_percent": 0.7}, "LAK": {"specific_resistance_fOhm_m2": 0.486, "conductance_per_fOhm_m2": 0.8699, "perfect_crystal's_ballistic_conductance_per_fOhm_m2": 1.51, "percent_of_channels_reflected": 42.2, "program's_estimate_of_the_k_sum's_error_in_the_conductance_percent": 0.7}}, "clean_boundary's_specific_resistance_fOhm_m2": {"r²SCAN": 0.466, "PBEsol": 0.472, "LAK": 0.466}, "added_resistance_fOhm_m2": {"r²SCAN": 0.018, "PBEsol": 0.017, "LAK": 0.019}, "added_as_percent_of_the_clean": {"r²SCAN": 4, "PBEsol": 4, "LAK": 4}, "agreement": "All 3 methods with a value have it raise the resistance, by 4%.", "in_r²SCAN": {"guest's_neighbours_within_1.25_times_its_shortest_bonds_A": {"Ru": [1.92, 1.93, 2.05, 2.05, 2.05, 2.05]}, "widening_over_the_clean_boundary_A": 0.06, "grains'_slide_from_the_start_A": 0.01, "largest_change_in_a_distance_under_3.5_A_from_the_start_A": 0.07, "guest's_Bader_charge_e": -0.21}, "notes_on_the_results": {"doubts": ["In r²SCAN and PBEsol and LAK this cell or the clean one lacks the second, refined self-consistent run, so their difference is less sure.", "In the transmission's longer slab r²SCAN leaves a force of 0.16 eV/Å on a relaxed atom."]}}], "the_boundary": {"about": "In r²SCAN, for the clean boundary in the periodic bicrystal. A bond joins atoms within 3.24 Å. An atom is disturbed if its neighbours lie, as a root mean square, over a tenth of the shortest bond from their places in either grain.", "lattice_constants_A": [2.704, 2.704, 4.262], "energy_J_m2": 1.03, "excess_volume_A3_per_A2": 0.12, "repeat's_area_A2": 23.9, "the_boundary's_plane_is": "a mirror", "disturbed_atoms_per_nm2": 25.1, "net_bonds_missing_per_nm2": 12.5, "shortest_distances_A": {"bicrystal": {"Ru–Ru": 2.35}, "bulk": {"Ru–Ru": 2.64}}}, "structure_at_4.18_guests_per_nm2": {"guest's_place_among_the_atoms_between_counted_from_0": 18, "repeat_in_the_plane_A": [[2.7041, 0.0, 0.0], [-1.352, 8.8405, 0.0]], "lower_crystal": {"fills_the_heights_below_A": 2.881, "vectors_A": [[-2.7041, 0.0, 0.0], [-1.3521, -8.8405, 0.0], [0.0, -4.1101, 1.1291]], "atoms_A": [["Ru", -1.353, 9.454, 4.48], ["Ru", -0.001, 7.606, 5.798]]}, "atoms_between_A": [["Ru", -0.001, 4.721, 3.361], ["Ru", 1.351, 6.98, 3.538], ["Ru", -0.001, 0.61, 4.479], ["Ru", 1.351, 2.872, 4.667], ["Ru", 1.351, 5.339, 5.611], ["Ru", -0.001, 7.601, 5.804], ["Ru", 1.351, 1.224, 6.729], ["Ru", -0.001, 3.482, 6.923], ["Ru", -0.001, 5.972, 7.87], ["Ru", 1.351, 8.228, 8.049], ["Ru", -0.001, 1.837, 9.02], ["Ru", 1.351, 4.124, 9.155], ["Ru", 1.351, 6.597, 10.156], ["Ru", 1.351, -0.017, 10.346], ["Ru", 1.352, 2.456, 11.201], ["Ru", -0.001, 4.754, 11.34], ["Ru", 0.0, 0.593, 12.565], ["Ru", 0.0, 7.172, 12.565], ["H", 1.352, 3.814, 12.565], ["Ru", 0.0, 4.754, 13.79], ["Ru", 1.352, 2.457, 13.93], ["Ru", 1.352, -0.016, 14.784], ["Ru", 1.352, 6.597, 14.974], ["Ru", 1.352, 4.125, 15.975], ["Ru", 0.0, 1.837, 16.109], ["Ru", 1.352, 8.229, 17.081], ["Ru", 0.0, 5.972, 17.26], ["Ru", 0.0, 3.482, 18.207], ["Ru", 1.352, 1.224, 18.401], ["Ru", 0.0, 7.602, 19.326], ["Ru", 1.352, 5.34, 19.519], ["Ru", 1.352, 2.872, 20.463], ["Ru", 0.0, 0.611, 20.651], ["Ru", 1.352, 6.981, 21.592], ["Ru", 0.0, 4.722, 21.769]], "upper_crystal": {"fills_the_heights_above_A": 22.249, "vectors_A": [[2.7041, 0.0, 0.0], [1.3521, 8.8405, 0.0], [0.0, 4.1101, 1.1291]], "atoms_A": [["Ru", 0.0, 7.606, 19.333], ["Ru", -1.353, 9.455, 20.65]]}}, "run_times": ["r²SCAN relaxation between two leads, in our DFT code (58 atoms): 13 s on one H200.", "r²SCAN relaxation of a bicrystal and its third vector, in our DFT code, 2 runs (132 to 133 atoms): 100 to 738 s each on 32 vCPUs (Intel Xeon).", "r²SCAN relaxation between two leads, in our DFT code, 2 runs (59 to 175 atoms): 200 to 1,290 s each on 32 vCPUs (Intel Xeon).", "r²SCAN transmission in our DFT code (259 atoms): 431 s on one H100.", "PBEsol transmission in our DFT code (259 atoms): 391 s on one H100.", "LAK transmission in our DFT code (259 atoms): 494 s on one H100.", "r²SCAN transmission in our DFT code, 2 runs (86 to 87 atoms): 1,137 to 2,948 s each on 32 vCPUs (AMD EPYC 9755, Intel Xeon).", "PBEsol transmission in our DFT code, 2 runs (86 to 87 atoms): 766 to 2,207 s each on 32 vCPUs (AMD EPYC 9755, Intel Xeon).", "LAK transmission in our DFT code, 2 runs (86 to 87 atoms): 2,266 to 2,880 s each on 32 vCPUs (AMD EPYC 9755).", "r²SCAN relaxation of a bicrystal and its third vector, in our DFT code, 2 runs (44 to 45 atoms): 66 to 145 s each on 16 vCPUs (AMD EPYC, Intel Xeon)."]}